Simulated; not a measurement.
{"formula": "KCeAgSe3", "space_group": "P2_1/m", "property": "band gap", "method": {"name": "HSE06, without phonons or spin–orbit coupling, but for the values that name the coupling", "program": "dft", "known_error": "In our three tests on gaps that end in an empty f level, HSE06 without spin–orbit coupling lay 0 to 1.1 eV above the measured optical gap."}, "notes": ["HSE06's band edges were sought on its k-mesh, at points where the ground state's bands lie at or near their edges, and where its own levels pointed to a narrower gap. So a place that symmetry doesn't fix is usually taken from those bands, and is only rough.", "The change that spin–orbit coupling makes to the gap is from HSE06 made self-consistent with it.", "Coordinates of k are in the reciprocal axes of the conventional cell.", "The remaining notes are on the crystal's structure and ground state.", "r²SCAN leaves the 4f electron of trivalent Ce at the Fermi level, which can make an insulator a metal. A partly filled 4f shell has several states in r²SCAN, and a calculation can end in one that is up to 0.1 eV per atom above the lowest."], "caution": "The crystal's structure or ground state is in some doubt; see the notes after the results.", "values": {"band_gap_eV": 1.08, "gap_type": "indirect", "valence_top_at": "Γ", "conduction_bottom_at": "near k = (0.5, 0.42, −0.5)", "least_direct_gap_eV": 1.15, "least_direct_gap_at": "Γ", "band_gap_with_spin_orbit_eV": 0.97, "conduction_bottom_with_spin_orbit_at": "near k = (0.21, 0.46, −0.38)", "least_direct_gap_with_spin_orbit_eV": 1.02}, "structure": {"cell": {"a": 8.706, "b": 4.261, "c": 9.549, "beta": 105.8}, "sites": [["K", "2e", 0.2104, 0.25, 0.2531], ["Ag", "2e", 0.081, 0.25, 0.5907], ["Ce", "2e", 0.6847, 0.25, 0.1602], ["Se", "2e", 0.1084, 0.25, 0.8723], ["Se", "2e", 0.5434, 0.25, 0.8472], ["Se", "2e", 0.7554, 0.25, 0.4638]], "relaxed_in": "r²SCAN+rVV10", "starting_structure": "a calculated one from the Alexandria database"}, "ground_state": {"method": "r²SCAN+rVV10", "program": "dft", "energy_above_hull_meV_per_atom": 22, "band_gap_eV": 0.36, "magnetic_order": "none"}, "notes_on_the_results": {"notes": ["The remaining notes are on the crystal's structure and ground state.", "Its Ce comes out tetravalent, with no moment, which is doubtful in a compound without N, O, F or Cl: in our tests Ce was trivalent in all 30 such compounds that had a gap and a measured structure, though most of their formulas ask for that. So the real crystal, if it exists, may have moments on Ce, and then a narrower gap or none, whatever the method's usual error."]}, "run_times": {"this_property": ["HSE06 single point with band energies, 2 runs (12 atoms): 2.2 min (12 k-points, bands at 8 k-points) and 8.1 min (48 k-points, bands at 6 k-points) on 16 vCPUs.", "r²SCAN+SOC single point with band energies (12 atoms, 36 k-points, with a search for the band edges over many further k-points): 16 s on 16 vCPUs (AMD EPYC).", "HSE06+SOC single point with band energies (12 atoms, 12 k-points, bands at 2 k-points): 4.3 min on 32 vCPUs (Intel Xeon).", "r²SCAN single point, 2 runs (12 atoms): 19 s (30 k-points) and 44 s (120 k-points) on 4 vCPUs (Intel Xeon).", "r²SCAN single point with band energies, 2 runs (12 atoms, 72 k-points): 6 s (bands at 37 k-points) and 39 s (bands at 137 k-points) on 16 vCPUs (AMD EPYC).", "Together these used 5.4 vCPU-hours."]}}